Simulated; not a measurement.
{"formula": "SrBi3", "space_group": "Immm", "property": "plasma frequency and Fermi velocity", "method": {"name": "r²SCAN+rVV10", "program": "The DFT code and BoltzTraP2 26.3.1", "known_error": "In our tests on 28 metals, its plasma frequencies missed the measured ones by 13% in the median and were mostly too high, most of all in the magnets Fe and FeSn, at 1.7 and 2.6 times the measured."}, "notes": ["BoltzTraP2 interpolated the bands from 638 irreducible k-points. The sums over the Fermi surface are at 300 K, without spin–orbit coupling. The plasma frequency is Drude's, unscreened. All electrons are taken to have one mean free path λ, which isn't calculated. Correlations that make electrons heavier are left out."], "caution": "The crystal's structure or ground state is in some doubt; see the notes after the results.", "values": {"plasma_frequency_eV": 5.29, "rms_fermi_velocity_1e5_m_per_s": 8.46, "resistivity_times_mean_free_path_1e-16_ohm_m2": 15.9, "lowest_plasma_frequency_eV": 3.29, "highest_plasma_frequency_eV": 6.67, "resistivity_times_mean_free_path_along_best_axis_1e-16_ohm_m2": 10.1, "resistivity_times_mean_free_path_along_worst_axis_1e-16_ohm_m2": 35.1}, "structure": {"cell": {"a": 4.31, "b": 5.348, "c": 11.203}, "sites": [["Sr", "2a", 0, 0, 0], ["Bi", "2c", 0.5, 0.5, 0], ["Bi", "4j", 0.5, 0, 0.2727]], "relaxed_in": "r²SCAN+rVV10", "starting_structure": "a calculated one from the Alexandria database"}, "ground_state": {"method": "r²SCAN+rVV10", "program": "dft", "energy_above_hull_meV_per_atom": 76, "magnetic_order": "none"}, "notes_on_the_results": {"notes": ["The plasma frequency is 6.67 eV along a, 5.36 along b and 3.29 along c, with a root mean square of 5.29. On their own k-mesh, these sums have 0.48 states per eV and atom at the Fermi level.", "The resistivity times λ is 10.1 × 10⁻¹⁶ Ω m² along a, 16.3 along b and 35.1 along c, with a harmonic mean of 15.9.", "The remaining notes are on the crystal's structure and ground state.", "Another structure of this formula, one from the Materials Project in space group Pm-3m, lies 41 meV per atom below the crystal.", "Spin–orbit coupling takes the ground state's density of states at the Fermi level from 0.49 to 0.62 per eV per atom."]}, "run_times": {"this_property": ["r²SCAN+rVV10 single point with band energies (4 atoms, 360 k-points, bands at 105 k-points): 10 s on 4 vCPUs (Intel Xeon).", "r²SCAN+rVV10 single point with band energies, 4 runs (4 atoms, 360 k-points): from 9 s (bands at 320 k-points) to 14 s (bands at 290 k-points) on 16 vCPUs (Intel Xeon), summing to 46 s.", "BoltzTraP2, band interpolation and Boltzmann transport, 3 runs (4 atoms, 4 bands): from 11 s (290 irreducible k-points) to 15 s (638 irreducible k-points) on 4 vCPUs (AMD EPYC), summing to 39 s.", "Together these used 16 vCPU-minutes."]}}